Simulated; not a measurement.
{"series": "Displacing As, bonded to 4 Al, in AlAs (zinc blende structure)", "what_changes": "the kick's direction (indexed in cubic axes)", "about": "These values are gathered from the members' own records, and the series may have further members that aren't given here. A pair of members is compared in the methods that have both. The methods disagree on it if two put it in opposite orders, each by more than any stated margin, and it's otherwise too close to tell if one is within that margin. Signs are counted likewise. A percentage is null where the mean size is within the margin. Agreement between methods doesn't show that they're right.", "quantities": [{"quantity": "the threshold displacement energy for any lasting damage, in eV", "methods_and_checks": ["Molecular dynamics in r²SCAN, in VASP, from rest, in cells of about 140 to 200 atoms. The damage may be among any of the crystal's elements, and not only the struck one. In tetrahedral semiconductors this method passed its check against measurements. It sets r²SCAN's least threshold for a vacancy and an interstitial, over 10 to 16 directions, against one study's least threshold for each atom, as measured by irradiation with electrons: Si in Si, 10.4 against 12.9 eV (−19%, Loferski and Rappaport, Phys. Rev. 111, 432 (1958)); Ge in Ge, 9.52 against 14.5 eV (−34%, Loferski and Rappaport, Phys. Rev. 111, 432 (1958)); C in diamond, 31.1 against 35 eV (−11%, Phys. Rev. B 14, 3690 (1976)); C in SiC (3C), 18 against 21 eV (−14%, Limoge, C. R. Physique 9, 370 (2008)); As in GaAs, 10.4 against 10 eV (+4%, Barry et al., IEEE Trans. Nucl. Sci. 37, 1726 (1990)); P in InP, 10.4 against 8 eV (+30%, Massarani and Bourgoin, Phys. Rev. B 34, 2470 (1986)); Ga in GaN, 23.7 against 19 eV (+25%, IEEE Trans. Nucl. Sci. (2002)). The median error is 19%, against a pass mark of 25%. Of the 13 pairs whose measured values differ by a factor of 1.5 or more, 11 are in the right order, against a mark of 80%, and the error in their log ratios is 32% of those ratios' size, against a mark of 50%. Our rule for an empty site was changed after InP's first results had been seen. That is 7 of the 14 atoms that were planned, and the rest were left out for their cost and their little use in chips. Indium in InP wasn't among them, as its two measurements disagree (3 to 4 eV, and 6.7), but our 10.4 eV is at least 55% over both, and with 6.7 the pairs' order would just miss its mark. Our damage may be among any element and has to last only a picosecond or less, whereas a measurement is put down to one element, and sees only defects that last far longer."], "members": [{"member": "about 3° off [1 0 0], 52° from pointing at a bonded neighbour", "note": "In this direction the damage was watched three times as long as in others, since that of one kick had healed, or seemed to change, after the usual time.", "r²SCAN": 13.7}, {"member": "about 3° off [1 1 1], 68° from pointing at a bonded neighbour", "note": "The damage at 14.3 eV lies in a narrow window, since the next stronger kick that was tried, 15.7 eV, left none.", "r²SCAN": 13.7}, {"member": "about 3° off [−1 −1 −1], 3° from pointing at a bonded neighbour", "note": "The site that is emptied is one of Al.", "r²SCAN": 11.4}, {"member": "about 3° off [1 1 0], 33° from pointing at a bonded neighbour", "note": "The site that is emptied is one of Al.", "r²SCAN": 31.1}, {"member": "random direction 1, along [−0.2 −1 −0.57], 29° from pointing at a bonded neighbour", "r²SCAN": 28.4}, {"member": "random direction 2, along [−0.08 −1 −0.75], 33° from pointing at a bonded neighbour", "r²SCAN": 44.8}, {"member": "random direction 3, along [0.32 −0.48 1], 26° from pointing at a bonded neighbour", "note": "The site that is emptied is one of Al.", "r²SCAN": 18.0}, {"member": "random direction 4, along [1 0.08 0.09], 55° from pointing at a bonded neighbour", "r²SCAN": 13.7}, {"member": "random direction 5, along [0.75 0.4 1], 54° from pointing at a bonded neighbour", "r²SCAN": 16.4}, {"member": "random direction 6, along [0.17 −1 0.01], 48° from pointing at a bonded neighbour", "r²SCAN": 16.4, "RPBE": 13.7}]}, {"quantity": "the threshold displacement energy for a vacancy and an interstitial, in eV", "methods_and_checks": ["Molecular dynamics in r²SCAN, in VASP, from rest, in cells of about 140 to 200 atoms. The damage may be among any of the crystal's elements, and not only the struck one. In tetrahedral semiconductors this method passed its check against measurements. It sets r²SCAN's least threshold for a vacancy and an interstitial, over 10 to 16 directions, against one study's least threshold for each atom, as measured by irradiation with electrons: Si in Si, 10.4 against 12.9 eV (−19%, Loferski and Rappaport, Phys. Rev. 111, 432 (1958)); Ge in Ge, 9.52 against 14.5 eV (−34%, Loferski and Rappaport, Phys. Rev. 111, 432 (1958)); C in diamond, 31.1 against 35 eV (−11%, Phys. Rev. B 14, 3690 (1976)); C in SiC (3C), 18 against 21 eV (−14%, Limoge, C. R. Physique 9, 370 (2008)); As in GaAs, 10.4 against 10 eV (+4%, Barry et al., IEEE Trans. Nucl. Sci. 37, 1726 (1990)); P in InP, 10.4 against 8 eV (+30%, Massarani and Bourgoin, Phys. Rev. B 34, 2470 (1986)); Ga in GaN, 23.7 against 19 eV (+25%, IEEE Trans. Nucl. Sci. (2002)). The median error is 19%, against a pass mark of 25%. Of the 13 pairs whose measured values differ by a factor of 1.5 or more, 11 are in the right order, against a mark of 80%, and the error in their log ratios is 32% of those ratios' size, against a mark of 50%. Our rule for an empty site was changed after InP's first results had been seen. That is 7 of the 14 atoms that were planned, and the rest were left out for their cost and their little use in chips. Indium in InP wasn't among them, as its two measurements disagree (3 to 4 eV, and 6.7), but our 10.4 eV is at least 55% over both, and with 6.7 the pairs' order would just miss its mark. Our damage may be among any element and has to last only a picosecond or less, whereas a measurement is put down to one element, and sees only defects that last far longer."], "members": [{"member": "about 3° off [1 0 0], 52° from pointing at a bonded neighbour", "note": "In this direction the damage was watched three times as long as in others, since that of one kick had healed, or seemed to change, after the usual time.", "r²SCAN": 13.7}, {"member": "about 3° off [1 1 1], 68° from pointing at a bonded neighbour", "note": "The damage at 14.3 eV lies in a narrow window, since the next stronger kick that was tried, 15.7 eV, left none.", "r²SCAN": 16.4}, {"member": "about 3° off [−1 −1 −1], 3° from pointing at a bonded neighbour", "note": "The site that is emptied is one of Al.", "r²SCAN": 11.4}, {"member": "about 3° off [1 1 0], 33° from pointing at a bonded neighbour", "note": "The site that is emptied is one of Al.", "r²SCAN": 31.1}, {"member": "random direction 1, along [−0.2 −1 −0.57], 29° from pointing at a bonded neighbour", "r²SCAN": 28.4}, {"member": "random direction 2, along [−0.08 −1 −0.75], 33° from pointing at a bonded neighbour", "r²SCAN": 44.8}, {"member": "random direction 3, along [0.32 −0.48 1], 26° from pointing at a bonded neighbour", "note": "The site that is emptied is one of Al.", "r²SCAN": 18.0}, {"member": "random direction 4, along [1 0.08 0.09], 55° from pointing at a bonded neighbour", "r²SCAN": 13.7}, {"member": "random direction 5, along [0.75 0.4 1], 54° from pointing at a bonded neighbour", "r²SCAN": 16.4}, {"member": "random direction 6, along [0.17 −1 0.01], 48° from pointing at a bonded neighbour", "r²SCAN": 16.4}]}, {"quantity": "the energy stored in the relaxed damage that the weakest damaging kick leaves, in eV", "methods_and_checks": ["Single points in VASP, without spin, on the damage that r²SCAN's molecular dynamics left, relaxed in r²SCAN. The members' damage may be of different kinds. These energies haven't been checked against measurements."], "members": [{"member": "about 3° off [1 0 0], 52° from pointing at a bonded neighbour", "note": "In this direction the damage was watched three times as long as in others, since that of one kick had healed, or seemed to change, after the usual time.", "r²SCAN": 7.83, "PBEsol": 6.7, "RPBE": 7.17, "HSE06": 7.71}, {"member": "about 3° off [1 1 1], 68° from pointing at a bonded neighbour", "note": "The damage at 14.3 eV lies in a narrow window, since the next stronger kick that was tried, 15.7 eV, left none.", "r²SCAN": 5.15, "PBEsol": 4.4, "RPBE": 4.58, "HSE06": 5.04}, {"member": "about 3° off [−1 −1 −1], 3° from pointing at a bonded neighbour", "note": "The site that is emptied is one of Al.", "r²SCAN": 5.43, "PBEsol": 4.61, "RPBE": 4.7, "HSE06": 5.48}, {"member": "about 3° off [1 1 0], 33° from pointing at a bonded neighbour", "note": "The site that is emptied is one of Al.", "r²SCAN": 5.79, "PBEsol": 4.95, "RPBE": 5.06, "HSE06": 5.85}, {"member": "random direction 1, along [−0.2 −1 −0.57], 29° from pointing at a bonded neighbour", "r²SCAN": 11.26, "PBEsol": 9.51, "RPBE": 9.97, "HSE06": 11.13}, {"member": "random direction 2, along [−0.08 −1 −0.75], 33° from pointing at a bonded neighbour", "r²SCAN": 12.76, "PBEsol": 10.82, "RPBE": 11.35, "HSE06": 12.64}, {"member": "random direction 3, along [0.32 −0.48 1], 26° from pointing at a bonded neighbour", "note": "The site that is emptied is one of Al.", "r²SCAN": 5.43, "PBEsol": 4.61, "RPBE": 4.7, "HSE06": 5.48}, {"member": "random direction 4, along [1 0.08 0.09], 55° from pointing at a bonded neighbour", "r²SCAN": 7.83, "PBEsol": 6.72, "RPBE": 7.19, "HSE06": 7.72}, {"member": "random direction 5, along [0.75 0.4 1], 54° from pointing at a bonded neighbour", "r²SCAN": 7.93, "PBEsol": 6.62, "RPBE": 6.89, "HSE06": 7.79}, {"member": "random direction 6, along [0.17 −1 0.01], 48° from pointing at a bonded neighbour", "r²SCAN": 7.84, "PBEsol": 6.72, "RPBE": 7.19, "HSE06": 7.73}], "agreement": {"margin": 0.2, "all methods": {"on_each_member's_sign": {"agree": 10, "disagree": 0}, "on_each_pair's_order": {"agree": 36, "disagree": 0, "too_close_to_tell": 9}}, "PBEsol against r²SCAN": {"on_each_member's_sign": {"agree": 10, "disagree": 0}, "on_each_pair's_order": {"agree": 38, "disagree": 0, "too_close_to_tell": 7}, "mean_difference": -1.16, "mean_absolute_difference_as_percent_of_the_mean_size": 15.0, "mean_absolute_difference_in_changes_between_members_as_percent_of_their_mean_size": 16.1}, "RPBE against r²SCAN": {"on_each_member's_sign": {"agree": 10, "disagree": 0}, "on_each_pair's_order": {"agree": 36, "disagree": 0, "too_close_to_tell": 9}, "mean_difference": -0.845, "mean_absolute_difference_as_percent_of_the_mean_size": 10.9, "mean_absolute_difference_in_changes_between_members_as_percent_of_their_mean_size": 11.2}, "HSE06 against r²SCAN": {"on_each_member's_sign": {"agree": 10, "disagree": 0}, "on_each_pair's_order": {"agree": 38, "disagree": 0, "too_close_to_tell": 7}, "mean_difference": -0.068, "mean_absolute_difference_as_percent_of_the_mean_size": 1.3, "mean_absolute_difference_in_changes_between_members_as_percent_of_their_mean_size": 3.1}}}]}